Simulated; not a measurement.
{"formula": "ZnAuF6", "space_group": "P2_1/c", "property": "Mössbauer parameters", "of": {"nucleus": "197Au"}, "method": {"name": "r²SCAN", "program": "dft", "known_error": "Those of linear gold(I) were 11 to 38% too small, and those of square-planar gold(III) up to 1.9 mm/s off, most of all where the measured one is near zero. These runs use the DFT code's usual PAW data, as the ground state did."}, "notes": ["The hyperfine field rests on the calculated magnetic order, leaves out its orbital and dipolar parts, which can be as large, and isn't given as a value. It has hardly been tested at this nucleus, and may be several times off.", "Spin–orbit coupling is left out, which can move the gradients at and beside Au. In our tests it moved some heavy elements' by next to nothing, and Bi's in Bi₂Se₃ by over half.", "The gradients are those of the magnetic state, whose order, uneven filling of the orbitals or slight distortion can give a site a gradient or an asymmetry that the structure's symmetry forbids.", "A range runs over a site's atoms, which the magnetic state makes differ.", "The line was fitted to shifts from −1.47 to +2.45 mm/s, so one outside that range may be further off.", "The remaining notes are on the crystal's structure and ground state.", "r²SCAN can choose the wrong magnetic order, or give one to a crystal that really has none."], "caution": "The crystal's structure or ground state is in some doubt; see the notes after the results.", "structure": {"cell": {"a": 5.245, "b": 5.422, "c": 9.04, "beta": 123.32}, "sites": [["Zn", "2a", 0, 0, 0], ["Au", "2d", 0.5, 0, 0.5], ["F", "4e", 0.0963, 0.2009, 0.4319], ["F", "4e", 0.2749, 0.6915, 0.4404], ["F", "4e", 0.3783, 0.0433, 0.2552]], "relaxed_in": "r²SCAN", "starting_structure": "a calculated one from the Alexandria database"}, "values": {"sites": {"Au": {"isomer_shift_mm_per_s": null, "quadrupole_splitting_mm_per_s": -2.43, "Vzz_1e21_V_per_m2": -22.9, "asymmetry": {"from": 0.07, "to": 0.09}, "Vzz_axis": "towards a neighbouring F", "contact_hyperfine_field_T": null}}}, "ground_state": {"method": "r²SCAN", "program": "dft", "energy_above_hull_meV_per_atom": 55, "magnetic_order": "antiferromagnetic"}, "notes_on_the_results": {"notes": ["The parameters are for atoms at rest. Velocities are for the γ ray of 77.3 keV. The splitting has the sign of eQVzz, for the ground level's tabulated quadrupole moment Q of +547 mb (Stone, IAEA, INDC(NDS)-0833, 2021).", "At Au the isomer shift comes out as −1.89 mm/s.", "At Au the calculation gives a contact hyperfine field of size 28.5 to 30.2 T.", "By Löwdin's projections in the DFT code, Au's d orbitals hold 8.51 electrons, and dxy + dx²−y² − (dxz + dyz)/2 − dz² is −0.44, with z along the axis of Vzz. These counts move charge from anions to cations, so they compare only between sites with like neighbours, and to about 0.03 electron. A positive imbalance makes Vzz more positive, but uneven p orbitals, which aren't counted, often outweigh it.", "The isomer shift is against a source in Pt, from the density at the nucleus by a straight line that is fitted to the measured shifts of 12 sites. It misses those by nearly a fifth of their range, so the shift isn't given as a value.", "The remaining notes are on the crystal's structure and ground state.", "Without a U, the gap in r²SCAN of a compound with moments on an open d shell can be several times too narrow."]}, "run_times": {"this_property": ["r²SCAN single point with electric field gradients (32 atoms, 96 k-points, spin-polarised): 97 s on 16 vCPUs (Intel Xeon).", "r²SCAN single point (32 atoms, 96 k-points, spin-polarised): 83 s on 16 vCPUs (AMD EPYC).", "Together these used 48 vCPU-minutes."]}}